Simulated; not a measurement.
{"formula": "Ag8TiS6", "space_group": "Pna2_1", "property": "surface energy and band edges", "of": {"face": "(0 0 1)", "terminations": ["2 Ag, with S at 0.45 Å beneath it as cut", "AgS, with Ag at 0.56 Å beneath it as cut"]}, "method": {"name": "r²SCAN on a slab", "program": "dft"}, "notes": ["The cut breaks 12.3 Ag–S (2.46 to 2.77 Å) bonds per nm², besides 7.0 Ag–Ag (2.96 to 3.18 Å) and 3.5 Ag–S (3.32 to 3.40 Å) contacts, for the two new faces together.", "The slab's two sides differ, so its energy and stress are their means, and any pair of numbers is in the order of the terminations.", "The slab is bare and stoichiometric. A learned potential (PET-OMat) chose its cut.", "The remaining notes are on the crystal's structure and ground state.", "r²SCAN puts Cu's and Ag's filled d levels too high, so such a compound's gap is typically 0.6 to 1.1 eV too narrow, and can close."], "caution": "Some of these results are doubtful; see the notes after them.", "structure": {"cell": {"a": 15.195, "b": 7.483, "c": 10.641}, "sites": [["Ag", "4a", 0.0153, 0.0061, 0], ["Ag", "4a", 0.0464, 0.2232, 0.2279], ["Ag", "4a", 0.0847, 0.6079, 0.5602], ["Ag", "4a", 0.0895, 0.5673, 0.9076], ["Ag", "4a", 0.1268, 0.2295, 0.7587], ["Ag", "4a", 0.2281, 1.0107, 0.9452], ["Ag", "4a", 0.2282, 0.8816, 0.5591], ["Ag", "4a", 0.2377, 0.5537, 0.7284], ["Ti", "4a", 0.1251, 0.7412, 0.2327], ["S", "4a", 0.0024, 0.7176, 0.1099], ["S", "4a", 0.1272, -0.0155, 0.3631], ["S", "4a", 0.1241, 0.8027, 0.7478], ["S", "4a", 0.1192, 0.2623, -0.0038], ["S", "4a", 0.121, 0.4856, 0.347], ["S", "4a", 0.2448, 0.7399, 0.1023]], "relaxed_in": "r²SCAN", "starting_structure": "a measured one from the Crystallography Open Database", "slab": {"atoms": 120, "thickness_A": 21.3, "surface_cell": {"a": 7.48, "b": 15.19, "gamma": 90.0}}}, "values": {"mean_surface_energy_J_per_m2": null, "ionisation_energy_eV": null, "electron_affinity_eV": null}, "ground_state": {"method": "r²SCAN", "program": "dft", "energy_above_hull_meV_per_atom": 4, "magnetic_order": "none"}, "notes_on_the_results": {"notes": ["As cut, the slab has an electric field inside, from a polar cut or from charge that passes between its sides, and it wasn't relaxed. Another termination of this face needn't have one. Such a field tilts a slab's levels, and makes its energy depend on its thickness. So its figures are unreliable, and none is given as a value.", "The remaining notes are on the crystal's structure and ground state.", "The crystal's relaxation moved far from the starting structure."], "on_the_method": {"known_error": "None applies, since it gives no value."}}, "run_times": {"this_property": ["The learned potential PET-OMat, first guess at the structure, which DFT may not use (60 atoms): 23 s on 4 vCPUs (AMD EPYC).", "The learned potential PET-OMat, screening and relaxations of candidate slabs, 5 runs: from 3.3 min (at most 128 atoms, 1 face) to 16 min (at most 128 atoms, 9 faces) on 16 vCPUs, summing to 37 min.", "r²SCAN relaxation in a fixed cell, 4 runs (cell with vacuum): from 2.3 min (60 atoms, 9 k-points, 10 steps) to 5.9 min (120 atoms, 6 k-points, 9 steps) on 16 vCPUs, summing to 14 min.", "r²SCAN single point, 15 runs: from 45 s (60 atoms, 30 k-points) to 15 min (120 atoms, 32 k-points, cell with vacuum) on 16 vCPUs, summing to 63 min.", "r²SCAN single point (180 atoms, 24 k-points, cell with vacuum): 26 min on 32 vCPUs (Intel Xeon).", "r²SCAN single point with band energies, 2 runs (60 atoms, bands at 1 k-point): 17 s (12 k-points) and 30 s (16 k-points) on 16 vCPUs (AMD EPYC).", "HSE06 single point with band energies (60 atoms, 4 k-points, bands at 1 k-point): 70 s on 32 vCPUs (AMD EPYC).", "Together these used 45 vCPU-hours.", "These runs were for 7 cuts of its faces together."]}}